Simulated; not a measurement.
{"formula": "Zr3NiPt2Ga2Al", "space_group": "Amm2", "property": "orbital make-up of the electronic states", "method": {"name": "r²SCAN, with Löwdin's projections of the states", "program": "our DFT code", "known_error": "In our tests on 61 crystals, our DFT code and VASP agreed within 0.05 eV on a centre and 1 point on a share nine times in ten, but another choice of orbitals often changes a share by 10 to 60% of itself, and typically moves a centre by 0.1 eV, or by 0.3 for an early metal's d and 0.7 for a metal's p."}, "notes": ["Our DFT code projects the states on free atoms' orbitals, made orthogonal by Löwdin's method, and our own script averages over energy, so counts and shares are approximate.", "A shell's centre is the mean energy of the middle 80% of its filled states, over all its element's atoms, and its marks are the means around their 10% and 90% points. Its count includes its share of the bonds, so a formally empty shell has one too.", "Energies are from the Fermi level, and states are counted down to −12 eV, or −17 for Zr 4d, Ga 4s, Ga 4p and Al 3p. A shell may have gaps between its marks, so its centre is a mean and needn't be a level. Weight in a distant band can pull a mark far out, and the centre too.", "Densities of states are of both spins, and are converged to about 5%, except beside narrow peaks and in dips. Those at the Fermi level are averaged over about 0.1 eV, so beside a steep edge they take in its tail.", "The rest of the states lies in shells that aren't named, such as most elements' outer s, or in no orbital, as between the atoms. Most metals' empty p shells aren't projected on, so their neighbours' counts and shares take in part of that weight.", "These states are calculated without spin–orbit coupling, which would split Pt 5d."], "structure": {"cell": {"a": 3.543, "b": 12.282, "c": 7.027}, "sites": [["Zr", "2a", 0, 0, 0], ["Zr", "4d", 0, 0.1987, 0.4113], ["Ni", "2a", 0, 0, 0.6078], ["Pt", "4e", 0.5, 0.1641, 0.1112], ["Ga", "4e", 0.5, 0.1249, 0.7295], ["Al", "2b", 0.5, 0, 0.3634]], "relaxed_in": "r²SCAN", "starting_structure": "a calculated one from the Open Quantum Materials Database"}, "values": {"filled_shells": {"Zr 4d": {"electrons_per_atom": 3.0, "centre_eV": -2.85, "lower_mark_eV": -6.0, "upper_mark_eV": -0.5}, "Ni 3d": {"electrons_per_atom": 8.8, "centre_eV": -2.42, "lower_mark_eV": -3.4, "upper_mark_eV": -1.3}, "Pt 5d": {"electrons_per_atom": 8.8, "centre_eV": -4.35, "lower_mark_eV": -5.4, "upper_mark_eV": -2.7}, "Ga 4s": {"electrons_per_atom": 1.2, "centre_eV": -7.06, "lower_mark_eV": -9.2, "upper_mark_eV": -2.8}, "Ga 4p": {"electrons_per_atom": 2.5, "centre_eV": -3.2, "lower_mark_eV": -6.7, "upper_mark_eV": -0.7}, "Al 3p": {"electrons_per_atom": 2.4, "centre_eV": -3.28, "lower_mark_eV": -6.8, "upper_mark_eV": -0.7}}, "states_at_the_fermi_level_per_eV_per_atom": 0.22, "mean_states_per_eV_per_atom_in_ranges_from_the_fermi_level": {"−1.5 to 0 eV": 0.57, "−0.3 to 0 eV": 0.31, "0 to 0.3 eV": 0.28, "0 to 1.5 eV": 0.61}, "shares_at_the_fermi_level_percent": {"Zr 4d": 49, "Pt 5d": 12, "Ga 4p": 12, "Ni 3d": 8, "Al 3p": 5, "Ga 4s": 1, "the rest": 13}, "states_at_the_fermi_level_per_eV_per_atom_of_its_element": {"Zr 4d": 0.32, "Ni 3d": 0.16, "Pt 5d": 0.12, "Ga 4s": 0.014, "Ga 4p": 0.11, "Al 3p": 0.1}}, "ground_state": {"method": "r²SCAN", "program": "our DFT code", "energy_above_hull_meV_per_atom": 9, "magnetic_order": "none"}, "notes_on_the_results": {"notes": ["Within 1.5 eV of the Fermi level the density of states, per eV and atom and averaged over about 0.1 eV, is highest (0.98) at +0.90 eV. Within 1.5 eV of the Fermi level it is lowest (0.22) at the Fermi level."]}, "run_times": {"this_property": ["Our DFT code, r²SCAN single point with density of states (9 atoms, 360 k-points, 2,299-point k-mesh for the density of states): 52 s on 16 vCPUs (AMD EPYC)."]}}